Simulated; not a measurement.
{"formula": "LaAg4Zn", "space_group": "F-43m", "property": "optical response and colour of a metal", "method": {"name": "r²SCAN", "program": "dft", "known_error": "In our tests on 21 metals, its reflectance near 633 nm missed the measured one by 4 percentage points in the median, but by 19 to 28 in copper, TiN and AuAl₂, and in an earlier test by 38 in VN."}, "notes": ["The spectrum is that of independent particles, without local fields or spin–orbit coupling. The free electrons' damping isn't calculated, but taken as 0.1 eV. The transitions between bands are smeared by 0.1 eV, and their lifetimes, which would smooth peaks and dips, are left out.", "A reflectance is a flat surface's at normal incidence, and the colour is that of its mirror reflection in daylight. They and ε are means over polarisations. The film is free-standing and has that mean ε, and the sunlight is AM1.5G. The sphere is far smaller than the wavelength, and a value for a range is a mean over photon energy.", "r²SCAN puts the filled d bands of Ag too high, so any transitions from them begin too low, in a true metal by some tenths of an eV. r²SCAN misplaces the f levels of La, so the transitions from or to them are unreliable.", "The lowest plasmon is taken as the first energy at which ε₁ rises through zero with an ε₂ under 2, or under 5 if that zero is sharp. The strongest peak of energy loss can lie far higher. Over 8 eV ε₁ often grazes zero, so the plasmon can be many eV wide, and another zero could have counted. Its energy hasn't been tested against measurement."], "values": {"unscreened_plasma_energy_of_free_electrons_eV": 4.18, "lowest_plasmon_eV": 9.89, "interband_onset_eV": null, "reflectance_percent": {"450 nm": 56, "550 nm": 64, "633 nm": 69, "650 nm": 68}, "permittivity_at_633_nm": {"ε1": -13, "ε2": 21}, "interband_ε2": {"0.5 eV": 46, "0.75 eV": 53, "1 eV": 37, "1.25 eV": 29, "1.5 eV": 39, "2 eV": 19, "3 eV": 9.1, "5 eV": 4.0}, "plasmonic_quality_−ε1/ε2_at_633_nm": 0.64, "colour_CIELAB": {"L*": 84, "a*": 1, "b*": 6, "C*": 7}, "sunlight_absorbed_by_an_opaque_piece_percent": 36, "daylight_through_a_10_nm_film_percent": 26, "absorption_of_a_small_sphere_in_water_um2_per_um3": {"400 to 700 nm": 20, "700 to 1350 nm": 4.2}, "mean_interband_ε2_from_800_to_2500_nm": 42}, "structure": {"cell": {"a": 7.887}, "sites": [["La", "4a", 0, 0, 0], ["Ag", "16e", 0.624, 0.624, 0.624], ["Zn", "4c", 0.25, 0.25, 0.25]], "relaxed_in": "r²SCAN", "starting_structure": "a calculated one from the Alexandria database"}, "ground_state": {"method": "r²SCAN", "program": "dft", "energy_above_hull_meV_per_atom": 81, "magnetic_order": "none"}, "notes_on_the_results": {"notes": ["The mean ε₁ first rises through zero at 0.51 eV, but with an ε₂ of 61 that is too damped to count as a plasmon. The lowest zero that is sharp, or has little loss, is the plasmon at 9.89 eV.", "Up to 8 eV, the mean ε₂ of the transitions between bands has local peaks of 59 at 0.7 eV, 40 at 1.5 eV and 5.8 at 6.4 eV. It is already over 1 at 0.3 eV, the lowest energy that is looked at, so no onset is given. A clear window, in which it stays under 1 just above the plasmon, is looked for only where the plasmon lies under 5 eV.", "Between 0.5 and 5 eV, a small sphere of it in water absorbs with its most prominent peak at 4.76 eV, where its cross-section for each volume is 105 μm² per μm³ and ε is −1.8 + 4.1i. The sphere's plasmon needs ε₁ near −3.5 and a small ε₂."]}, "run_times": {"this_property": ["r²SCAN single point with independent-particle optics (6 atoms, 8×8×8 k-mesh, 98 bands, k·p interpolation between the k-points): 35 s on 4 vCPUs (AMD EPYC)."]}}